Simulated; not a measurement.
{"formula": "Ta3N5", "space_group": "Cmcm", "property": "point defect", "of": {"defect": "Mo on Ta's site", "site": ["Ta", "8f", 0, 0.1334, 0.56]}, "method": {"name": "r²SCAN supercell at one k-point, searched from several starting structures in PBEsol, corrected for its size, and set against HSE06's band edges, with the energies of the states that are stable or nearly so from a larger supercell of 160 atoms", "program": "VASP 6.6.1, with our DFT code for the band edges and the permittivity, and pydefect 0.10.1 for the correction", "known_error": "Twenty donors' levels were 0.15 eV from measured ones on average, but the seven deeper than 0.1 eV were 0.4 off and the worst 1.4; formation energies were 0.5 eV off for Schottky and Frenkel pairs, nearly all in halides, and a like calculation of neutral oxygen vacancies was 0.8 eV off; those tests had no larger supercell."}, "notes": ["Where Mo has a partly filled d or f shell, its levels are less sure, since r²SCAN misplaces such a shell.", "The remaining notes are on the crystal's structure and ground state.", "The gap in r²SCAN is typically 20 to 30% too narrow, by our tests."], "caution": "Some of these results are doubtful; see the notes after them.", "values": {"host_band_gap_eV": 2.24, "stable_charges": [1, 0, -1], "transition_levels": [{"charges": "+1/0", "above_valence_band_eV": 1.77, "below_conduction_band_eV": 0.46}, {"charges": "0/-1", "above_valence_band_eV": 2.0, "below_conduction_band_eV": 0.24}], "formation_energy_with_fermi_level_at_valence_band_top_eV": {"+1": -0.41, "0": 1.37, "-1": 3.37, "-2": 5.78, "-3": 8.07}, "formation_energy_with_fermi_level_in_mid_gap_eV": 0.71, "growth_for_these_energies": {"chemical_potentials_from_elements_at_0_K_eV": {"Mo": -0.09, "Ta": -1.7}, "in_equilibrium_with": ["solid Mo₅N₆ (structure by analogy)", "solid TaN from the Materials Project"]}, "unpaired_electrons": {"+1": 0, "0": 1, "-1": 2}, "capture_of_a_carrier": {"charge_before": 0, "captures": "hole", "zero_phonon_line_eV": 1.78, "relaxation_energy_eV": 0.46, "mean_phonon_energy_meV": 72, "huang_rhys_factor": 6.4, "classical_barrier_to_nonradiative_capture_eV": 0.93, "emission_peak_if_radiative_eV": 1.31, "emission_width_at_300_K_eV": 0.46}}, "structure": {"cell": {"a": 3.873, "b": 10.26, "c": 10.296}, "sites": [["Ta", "4c", 0, 0.1968, 0.25], ["Ta", "8f", 0, 0.1334, 0.56], ["N", "4c", 0, 0.7631, 0.25], ["N", "8f", 0, 0.047, 0.1188], ["N", "8f", 0, 0.3079, 0.0741]], "relaxed_in": "r²SCAN", "starting_structure": "a measured one from the Crystallography Open Database"}, "ground_state": {"method": "r²SCAN", "program": "our DFT code", "energy_above_hull_meV_per_atom": 0, "magnetic_order": "none"}, "notes_on_the_results": {"notes": ["Charges from +1 to −3 were calculated, in a supercell of 80 atoms whose images lie 10.3 Å apart. There, at one mean-value k-point, away from Γ, VASP relaxed 52 defect structures with PBEsol, and then, with r²SCAN, the best at each charge that the defect held. A relaxation stops, often at its first step in the second functional, once it is predicted to gain under 4 meV more in the first or 8 meV in the second, and that gain is counted. One that runs out of steps may have up to 50 meV left. The size correction (after Kumagai and Oba) uses a static permittivity of 33 to 56 by axis. Each of two sites of Ta had its own search through the charges. The numbers here are for the site Ta2, on which the defect costs least in r²SCAN, to within 0.05 eV, at a charge of 0.", "Aligned by the mean electrostatic potential, HSE06's valence-band top lies 0.43 eV below r²SCAN's, and its conduction-band bottom 0.22 eV above r²SCAN's, whose gap is 1.58 eV with the supercell's settings. These values leave out spin–orbit coupling, which hardly changes the ground state's gap. Unless it is said below, a deep level stays put while those edges move, so its depth changes by that edge's shift.", "With r²SCAN, VASP also relaxed the states that are stable or nearly so in a larger supercell, of 160 atoms whose images lie 12.9 Å apart, and corrected them likewise. That changed their energies by +0.01 eV at +1, −0.02 eV at 0, −0.01 eV at 0 with the electron trapped, +0.01 eV at −1, +0.07 eV at −2 and +0.02 eV at −3. The results include those changes, while the structures, the relaxation that follows a capture and any other state's energy are the first cell's. Counting from the valence-band top, the first cell alone gave (+1/0) at 1.81 eV; (0/−1) at 1.97 eV.", "At a charge of +1, it has 6 N at 1.79 to 2.38 Å, where Ta had 6 N at 1.95 to 2.26 Å. At a charge of 0, with one unpaired electron and 70% of the atoms' spin on one Mo, it has 6 N at 1.81 to 2.40 Å, where Ta had 6 N at 1.95 to 2.26 Å. At a charge of −1, with two unpaired electrons and 72% of the atoms' spin on one Mo, it has 6 N at 1.98 to 2.39 Å, where Ta had 6 N at 1.95 to 2.26 Å.", "By these energies the crystal can't form from N₂ at 1000 K and 1 bar (−1.03 eV for N), so the growth that needs the least of that gas is taken, whether or not it is the best.", "At a charge of 0 the defect can capture a hole from the valence-band top, which frees 1.78 eV. The atoms then move, by 1.9 amu^½ Å in mass-weighted distance, and give 0.46 eV to phonons, so the emission peaks at 1.31 eV. Of that relaxation, 0.16 eV is the correction for the cell's size, mostly for the ions' polarisation beyond it. The motion and its forces are only those within the cell. By the forces that set off that motion, the phonons' mean energy is 72 meV, and so the Huang–Rhys factor is 6.4. That makes the band 0.43 eV wide at half its height in the cold, and 0.46 eV at 300 K. The two states' parabolas cross 0.93 eV up, which is the classical barrier to capture without light. Any error in HSE06's gap passes into these energies. Stiff modes rule the phonons' mean energy, so the Huang–Rhys factor is a lower bound. In our tests in GaN, this method's emission peaks were 0.15 to 0.9 eV too low.", "The levels on the other site are only for information, and are from r²SCAN's energies in the first supercell, counted from HSE06's valence-band top. On Ta1 it costs 0.46 eV more in mid-gap, and has (+1/0) at 1.58 eV; (0/−1) at 1.82 eV.", "With the Fermi level less than 0.41 eV above the valence-band top its energy is below zero, so it would form until it had pushed the Fermi level back.", "The charge 0 is stable by only 0.11 eV, which is within this method's error, so it may not be stable at all. Each charge's spin was chosen in PBEsol, at a k-point that splits degenerate levels, so a higher one may be the true one. Only the nearest neighbours are listed, so longer bonds may be left out. An element's sites are numbered in the order in which the structure lists them."]}, "run_times": {"this_property": ["Our DFT code, r²SCAN single point (16 atoms, 48 k-points): 7 s on 4 vCPUs (AMD EPYC).", "Our DFT code, HSE06 single point with band energies (16 atoms, 81 k-points, bands at 10 k-points): 2.4 min on 16 vCPUs (AMD EPYC).", "Our DFT code, r²SCAN single point with band energies (16 atoms, 96 k-points, bands at 4 k-points): 10 s on 4 vCPUs (AMD EPYC).", "Our DFT code, r²SCAN DFPT Γ-point phonons, permittivity and Born charges with their ground state (16 atoms, 80 k-points, further k-points of its own for the field's response): 58 s on 16 vCPUs (Intel Xeon).", "pydefect, finite-size charge corrections, 75 runs: 1 to 4 s each on 4 vCPUs, summing to 2.9 min.", "Its runs, timed or not, include those on the perfect crystal, and any on an element, but not those behind its hull of competing phases."]}}